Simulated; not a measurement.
{"formula": "C8H14MgN4O8", "space_group": "P2_1/c", "property": "orbital make-up of the electronic states", "method": {"name": "r²SCAN+rVV10, with Löwdin's projections of the states", "program": "our DFT code", "known_error": "In our tests on 61 crystals, our DFT code and VASP agreed within 0.05 eV on a centre and 1 point on a share nine times in ten, but another choice of orbitals often changes a share by 10 to 60% of itself, and typically moves a centre by 0.1 eV, or by 0.3 for an early metal's d and 0.7 for a metal's p."}, "notes": ["Our DFT code projects the states on free atoms' orbitals, made orthogonal by Löwdin's method, and our own script averages over energy, so counts and shares are approximate.", "A shell's centre is the mean energy of the middle 80% of its filled states, over all its element's atoms, and its marks are the means around their 10% and 90% points. Its count includes its share of the bonds, so a formally empty shell has one too.", "Energies are from the valence-band top, and states are counted down to −12 eV. A shell may have gaps between its marks, so its centre is a mean and needn't be a level. Weight in a distant band can pull a mark far out, and the centre too.", "The shares of the highest filled and the lowest empty state are means over any states that are degenerate with them. Those within 0.3 eV can differ, since a flatter band nearby can outweigh that state.", "The rest of the states lies in shells that aren't named, such as most elements' outer s, or in no orbital, as between the atoms. Most metals' empty p shells aren't projected on, so their neighbours' counts and shares take in part of that weight.", "The remaining notes are on the crystal's structure and ground state.", "In a crystal of molecules, the gap in r²SCAN+rVV10 was typically 35 to 45% narrower than by G₀W₀ in our tests."], "caution": "Some of these results are doubtful; see the notes after them.", "values": {"filled_shells": {"C 2p": {"electrons_per_atom": 2.4, "centre_eV": -5.6, "lower_mark_eV": -10.0, "upper_mark_eV": -0.7}, "O 2p": {"electrons_per_atom": 5.0, "centre_eV": -3.68, "lower_mark_eV": -7.7, "upper_mark_eV": -1.0}, "N 2p": {"electrons_per_atom": 3.8, "centre_eV": -5.22, "lower_mark_eV": -11.0, "upper_mark_eV": -1.1}, "H 1s": {"electrons_per_atom": 0.5, "centre_eV": -6.91, "lower_mark_eV": -10.0, "upper_mark_eV": -3.9}}, "shares_within_0.3_eV_of_the_valence_band_top_percent": {"C 2p": 54, "O 2p": 40, "N 2p": 4, "the rest": 2}, "shares_within_0.3_eV_of_the_conduction_band_bottom_percent": {"C 2p": 67, "N 2p": 21, "O 2p": 6, "the rest": 5}, "shares_of_the_highest_filled_state_percent": {"C 2p": 53, "O 2p": 40, "N 2p": 4, "the rest": 2}, "shares_of_the_lowest_empty_state_percent": {"C 2p": 66, "N 2p": 20, "O 2p": 7, "H 1s": 1, "the rest": 5}}, "structure": {"cell": {"a": 5.098, "b": 13.937, "c": 8.78, "beta": 100.55}, "sites": [["Mg", "2a", 0, 0, 0], ["C", "4e", 0.0965, 0.1641, 0.5753], ["C", "4e", 0.2532, 0.203, 0.9624], ["C", "4e", 0.4332, 0.2385, 0.4015], ["C", "4e", 0.4383, 0.1402, 0.4276], ["O", "4e", 0.0962, 0.5875, 0.3322], ["O", "4e", 0.2394, 0.1124, 0.9413], ["O", "4e", 0.3232, 0.5495, 0.6602], ["O", "4e", 0.4144, 0.5789, 0.1238], ["N", "4e", 0.0816, 0.244, 0.0493], ["N", "4e", 0.2649, 0.1059, 0.5193], ["H", "4e", -0.0299, 0.1311, 0.6478], ["H", "4e", 0.0568, 0.6541, 0.3631], ["H", "4e", 0.2213, 0.5909, 0.2599], ["H", "4e", 0.2838, 0.0344, 0.5487], ["H", "4e", 0.3927, 0.5005, 0.7365], ["H", "4e", 0.4813, 0.5719, 0.6195], ["H", "4e", 0.4324, 0.7307, 0.6673]], "relaxed_in": "r²SCAN+rVV10", "starting_structure": "a measured one from the Crystallography Open Database"}, "ground_state": {"method": "r²SCAN+rVV10", "program": "our DFT code", "energy_above_hull_meV_per_atom": 115, "magnetic_order": "none"}, "notes_on_the_results": {"notes": ["What a shell has below the lowest energy that is counted, as in the 2s bands of N, O and F, is left out, so its count can be short. That limit may run through a band here, so the marks and centres of C 2p and N 2p may depend on it.", "The remaining notes are on the crystal's structure and ground state.", "Its volume ends 6% smaller than in the measured structure from which it began. The calculation leaves out thermal and zero-point expansion."]}, "run_times": {"this_property": ["Our DFT code, r²SCAN+rVV10 single point with density of states (70 atoms, 45 k-points, 308-point k-mesh for the density of states): 76 s on 16 vCPUs (AMD EPYC)."]}}